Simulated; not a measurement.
{"formula": "AgSeF5", "space_group": "Cc", "property": "electronic permittivity and Born charges", "method": {"name": "HSE06 perturbation theory, with the ions held, on the structure from r²SCAN", "program": "dft", "known_error": "In our tests of HSE06 on 19 crystals without moments, the electronic permittivity was typically 2% from the measured one, and at worst 35% too low."}, "notes": ["The indices and the reflectance, at normal incidence, hold well below the gap and above the vibrations, and the polarisability is by Clausius and Mossotti's relation. A single permittivity is a mean over directions, and the single index and the reflectance follow from the mean electronic permittivity. The principal indices are listed lowest first, and the birefringence is their spread.", "Tensors have x along a and y in the plane of a and b, and a Born tensor is that of the atom at its site's listed position, with a row for each direction of the field. An element's sites are numbered in the structure's order.", "The structure's stability wasn't tested in HSE06.", "The remaining notes are on the crystal's structure and ground state.", "r²SCAN puts Cu's and Ag's filled d levels too high, so such a compound's gap is typically 1 to 2 eV too narrow, and can close."], "caution": "The crystal's structure or ground state is in some doubt; see the notes after the results.", "values": {"electronic_permittivity": 2.52, "refractive_index": 1.59, "principal_refractive_indices": [1.5, 1.625, 1.632], "birefringence": 0.132, "reflectance_below_the_gap": 0.051, "electronic_polarisability_Å3_per_formula_unit": 8.08, "electronic_permittivity_tensor": [[2.44, 0, 0.21], [0, 2.64, 0], [0.21, 0, 2.47]], "born_charges_e": [{"site": "Ag", "mean": 1.43, "tensor": [[1.44, 0.1, 0.07], [0.13, 1.3, -0.09], [0.14, -0.04, 1.54]]}, {"site": "Se", "mean": 4.08, "tensor": [[3.67, 0.06, 1.13], [0.42, 4.89, -0.21], [1.04, -0.43, 3.68]]}, {"site": "F1", "mean": -0.81, "tensor": [[-0.8, 0.1, 0.33], [0.04, -0.59, -0.09], [0.36, -0.07, -1.05]]}, {"site": "F2", "mean": -1.15, "tensor": [[-0.7, 0.48, 0.06], [0.67, -2.1, -0.2], [-0.01, 0.01, -0.65]]}, {"site": "F3", "mean": -1.16, "tensor": [[-1.68, 0.28, -0.65], [0.19, -0.66, 0.18], [-0.94, 0.33, -1.13]]}, {"site": "F4", "mean": -1.17, "tensor": [[-1.36, -0.22, -0.98], [-0.14, -0.64, -0.36], [-0.67, -0.31, -1.51]]}, {"site": "F5", "mean": -1.21, "tensor": [[-0.57, 0.41, 0.03], [0.19, -2.18, 0.33], [0.08, 0.14, -0.89]]}]}, "structure": {"cell": {"a": 7.794, "b": 6.174, "c": 8.667, "beta": 104.75}, "sites": [["Ag", "4a", 0, 0.0406, 0], ["Se", "4a", 0.0019, 0.4643, 0.7516], ["F", "4a", 0.1029, 0.4163, 0.5998], ["F", "4a", 0.0905, 0.2582, 0.2556], ["F", "4a", 0.2174, 0.3666, 0.8802], ["F", "4a", 0.3134, -0.05, 0.082], ["F", "4a", 0.4385, 0.3338, 0.222]], "relaxed_in": "r²SCAN", "starting_structure": "a calculated one from the Alexandria database"}, "ground_state": {"method": "r²SCAN", "program": "dft", "energy_above_hull_meV_per_atom": 9, "magnetic_order": "none"}, "notes_on_the_results": {"notes": ["The remaining notes are on the crystal's structure and ground state.", "The crystal's relaxation moved far from the starting structure.", "The crystal lies 9 meV per atom above another structure of this formula, one built by analogy with a form of TlTeF₅, in space group Pnma."]}, "run_times": {"this_property": ["HSE06 single point (14 atoms, 16 k-points): 13 s on 16 vCPUs (AMD EPYC).", "HSE06 DFPT permittivity and Born charges with their ground state (14 atoms, 16 k-points, further k-points of its own for the field's response): 48 s on 16 vCPUs (AMD EPYC).", "Together these used 16 vCPU-minutes."]}}